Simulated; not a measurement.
{"formula": "Ta6VPt", "space_group": "Pm-3", "property": "plasma frequency and Fermi velocity", "method": {"name": "r²SCAN", "program": "The DFT code and BoltzTraP2 26.3.1", "known_error": "In our tests on 28 metals, its plasma frequencies missed the measured ones by 13% in the median and were mostly too high, most of all in the magnets Fe and FeSn, at 1.7 and 2.6 times the measured."}, "notes": ["BoltzTraP2 interpolated the bands from 900 irreducible k-points. The sums over the Fermi surface are at 300 K, without spin–orbit coupling, averaged over magnetic domains. The plasma frequency is Drude's, unscreened. All electrons are taken to have one mean free path λ, which isn't calculated. Correlations that make electrons heavier are left out.", "These are the figures of the magnetic order that is given, and can change much with that order.", "The remaining notes are on the crystal's structure and ground state.", "r²SCAN can give a metal moments that are too large, or that the real one lacks, and can choose the wrong order."], "caution": "The crystal's structure or ground state is in some doubt; see the notes after the results.", "structure": {"cell": {"a": 5.163}, "sites": [["Ta", "6f", 0.2486, 0, 0.5], ["V", "1a", 0, 0, 0], ["Pt", "1b", 0.5, 0.5, 0.5]], "relaxed_in": "r²SCAN", "starting_structure": "a calculated one from the Alexandria database"}, "values": {"plasma_frequency_eV": 3.06, "rms_fermi_velocity_1e5_m_per_s": 2.78, "resistivity_times_mean_free_path_1e-16_ohm_m2": 15.6}, "ground_state": {"method": "r²SCAN", "program": "dft", "energy_above_hull_meV_per_atom": 16, "magnetic_order": "antiferromagnetic", "kind_of_order_is_decided_in_this_method": false}, "notes_on_the_results": {"notes": ["On their own k-mesh, these sums have 0.80 states per eV and atom at the Fermi level.", "The remaining notes are on the crystal's structure and ground state.", "The magnetic order is undecided, since the lowest states are too close to rank with confidence."]}, "run_times": {"this_property": ["r²SCAN single point with band energies, 8 runs (16 atoms, 432 k-points, spin-polarised): from 47 s (bands at 64 k-points) to 1.8 min (bands at 320 k-points) on 16 vCPUs (AMD EPYC), summing to 12 min.", "BoltzTraP2, band interpolation and Boltzmann transport, 4 runs (16 atoms): from 5 s (20 bands, 64 irreducible k-points) to 11 s (22 bands, 900 irreducible k-points) on 4 vCPUs (AMD EPYC), summing to 31 s.", "Together these used 3.1 vCPU-hours."]}}